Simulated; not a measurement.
{"formula": "MgZnSe2", "space_group": "P-4m2", "property": "a dopant's or impurity's charge states, levels and formation energy", "of": {"defect": "Li on Zn's site"}, "series": ["Guests on Zn's site in MgZnSe2 (P-4m2)", "Li on Zn's site in different crystals"], "results": {"r²SCAN+rVV10": {"method": {"name": "r²SCAN+rVV10 supercell at one k-point, searched from several starting structures in PBEsol, corrected for its size, and set against HSE06's band edges, with the energies of the states that are stable or nearly so from a larger supercell of 96 atoms", "program": "VASP 6.6.1 for the supercells and the alignment of the band edges, and our DFT code for the host's permittivities, gap in HSE06 and competing phases, with our own scripts for the search, the relaxations and the size correction", "known_error": "As it's run here, 23 levels of single acceptors were 0.20 eV from measured ones on average, or 48% of their mean depth, and mostly too deep. It gave no value for 1 more, which may be the harder ones. The tests of the method as it's run here weren't blind: the calculation, and our rules for which values count, were refined after results on those cases had been seen, though nothing was fitted to them. With earlier builds and no larger supercell, a blind test missed our pass mark on 15 acceptors, whose depths were 0.20 eV from measured ones on average (75% of the mean depth), and mostly too large. Localised holes have come out as much as 0.8 eV too deep, which for Zn in Ga₂O₃ was 108% of the measured depth. Formation energies were checked only for 8 interstitial 3d metals in Si, and were 0.43 eV (16%) from measured ones on average, and mostly too low.", "formation_energies": "They are VASP's, all raised by 0.03 eV, which is our DFT code's difference from it on single points at a charge of −1, each with its own elements. That is because VASP's PAW files here are lighter."}, "values": {"host_band_gap_in_HSE06_eV": 2.94, "stable_charges": [0, -1], "further_charges_may_be_stable": true, "transition_levels": [{"charges": "0/-1", "rests_on": "the carrier's orbital in the distorted cell without it, which avoids self-interaction", "above_valence_band_eV": 0.53, "below_conduction_band_eV": 2.41, "kind": "hole localised at the defect"}], "formation_energy_with_fermi_level_at_valence_band_top_eV": {"+1": 1.16, "0": 1.1, "-1": 1.63}, "formation_energy_with_fermi_level_in_mid_gap_eV": 0.16, "growth_for_these_energies": {"favours_the_defect": "most", "chemical_potentials_from_elements_at_0_K_eV": {"Li": -2.1, "Zn": -1.59}, "in_equilibrium_with": ["the phases into which the crystal would decompose, in its place", "solid ZnSe from the Materials Project", "solid MgSe₂ from the Materials Project", "solid Li₂Se from the Materials Project", "solid MgSe from the Materials Project"]}, "unpaired_electrons": {"0": 1, "-1": 0}, "capture_of_a_carrier": {"charge_before": 0, "captures": "electron", "zero_phonon_line_eV": 2.41, "relaxation_energy_eV": 0.57, "mean_phonon_energy_meV": 27, "huang_rhys_factor": 21.4, "classical_barrier_to_nonradiative_capture_eV": 1.47, "emission_peak_if_radiative_eV": 1.84, "emission_width_at_300_K_eV": 0.42}}, "bader_charges": {"method": "Bader's partition of r²SCAN+rVV10's density in our DFT code, on VASP's structures and spins, in units of e. They are usually much smaller than formal charges.", "by_the_cell's_charge": {"−1": {"guest": 0.88, "atom_that_it_replaces": 0.85, "nearest_neighbours": [{"element": "Se", "count": 4, "mean_charge": -1.41, "in_the_perfect_crystal": -1.25}]}}}, "second_code": {"method": "Our DFT code repeated the stable states in r²SCAN+rVV10 as single points on VASP's structures and spins, with its own PAW files and its own energies of the elements. It then searched each for a lower electronic state, with the spin free and the atoms held. The structures, the band edges, any change in a larger supercell and any hydrogen-like estimate are taken from the first calculation, so those aren't checked. For a localised carrier only the closed shell at its structure was repeated, since its energy is taken from that.", "levels_above_valence_band": {"(0/−1)": {"VASP_eV": 0.53, "dft_eV": 0.53, "difference_as_percent_of_the_gap": -0.1}}, "formation_energy_from_the_elements_in_mid_gap": {"VASP_eV": -0.38, "dft_eV": -0.35, "difference_as_percent": 8.5}, "search_by_charge": {"−1": "It found no state more than 0.05 eV lower."}}}, "HSE06": {"method": {"name": "HSE06 supercell at one k-point, with the atoms relaxed from where r²SCAN+rVV10 left them after a search in PBEsol, and corrected for its size, with r²SCAN+rVV10's changes of energy in a larger supercell of 96 atoms", "program": "Our DFT code, after the semilocal runs in VASP 6.6.1, with our own scripts for the search, the relaxations and the size correction", "known_error": "As it's run here, 22 levels of single acceptors were 0.12 eV from measured ones on average, or 29% of their mean depth. It gave no value for 2 more, which may be the harder ones. The tests of the method as it's run here weren't blind: the calculation, and our rules for which values count, were refined after results on those cases had been seen, though nothing was fitted to them. It usually binds a localised hole less deeply than the study in r²SCAN does."}, "values": {"host_band_gap_eV": 2.94, "stable_charges": null, "transition_levels": [{"charges": "+1/-1", "above_valence_band_eV": null, "below_conduction_band_eV": null}]}}, "DD-RSH-CAM": {"method": {"name": "DD-RSH-CAM supercell at one k-point, with the atoms relaxed from where r²SCAN+rVV10 left them after a search in PBEsol, and corrected for its size, with r²SCAN+rVV10's changes of energy in a larger supercell of 96 atoms", "program": "Our DFT code, after the semilocal runs in VASP 6.6.1, with our own scripts for the search, the relaxations and the size correction", "known_error": "As it's run here, 20 levels of single acceptors were 0.53 eV from measured ones on average, or 122% of their mean depth, and mostly too deep. We count that as a miss. It gave no value for 4 more, which may be the harder ones. The tests of the method as it's run here weren't blind: the calculation, and our rules for which values count, were refined after results on those cases had been seen, though nothing was fitted to them. Localised holes have come out over 1 eV too deep, which for Li in MgO is over 150% of the measured depth."}, "values": {"host_band_gap_eV": 3.75, "stable_charges": [1, -1], "further_charges_may_be_stable": true, "transition_levels": [{"charges": "+1/-1", "above_valence_band_eV": 0.74, "below_conduction_band_eV": 3.01}]}}}, "formation_energy_from_the_elements_in_mid_gap": {"about": "The guest comes from its element at 0 K, and any atom that it replaces returns to its own, so no compound limits their chemical potentials. The Fermi level is in the middle of HSE06's gap, and each method has its own lowest charge there. The elements have r²SCAN's structures and magnetic orders in each method, but for weak moments and moves worth under 0.05 eV, and any change that r²SCAN found in a larger supercell is added in each. Unless it's noted otherwise, the r²SCAN and rev-vdW-DF2 values are VASP's, shifted by our DFT code's difference from it on single points in r²SCAN. The HSE06 value comes from the same code and supercells as its levels, with no dispersion forces. The rev-vdW-DF2 value comes from single points in VASP on r²SCAN's structures and spins, at each charge within 0.5 eV of the lowest in r²SCAN. HSE06's and rev-vdW-DF2's formation energies haven't been checked against measurements.", "r²SCAN+rVV10": {"program": "VASP, shifted towards our DFT code", "charge": -1, "energy_eV": -0.35}, "HSE06": {"program": "our DFT code", "charge": -1, "energy_eV": -0.13, "by_charge_with_fermi_level_at_valence_band_top_eV": {"−1": 1.34}}, "rev-vdW-DF2": {"program": "VASP, shifted towards our DFT code", "charge": -1, "energy_eV": -0.34}, "agreement": {"on_the_sign": "they agree", "spread_eV": 0.22, "spread_as_percent_of_the_mean_size": 80}}, "explaining_quantities": {"about": "These are for the first supercell, and the charges that came out stable, except those whose energy is only an estimate. Each functional relaxes from the last one's structure, and stops once it's predicted to gain under 8 meV more (16 in r²SCAN, after its first step), so distances may be a few hundredths of an Å off its own minimum, or still the last one's. One k-point can split bonds that should be equal, by as much as 6% for a soft centre in a narrow gap, and so a splitting of that size doesn't show a real distortion. A guest's move off its site may be false too. Orbitals are Kohn–Sham ones at the supercell's one k-point, which misses the band edges, and count from that functional's own valence-band top with no correction for the cell's charge, so they aren't transition levels. The nearest atoms needn't all be bonded.", "host_band_edges_on_r²SCAN+rVV10's_structure_with_the_mean_potentials_aligned": {"r²SCAN+rVV10": {"valence_band_top_eV": 0.0, "conduction_band_bottom_eV": 2.42}, "HSE06": {"valence_band_top_eV": -0.35}}, "host_static_permittivity_in_r²SCAN_principal_values": [7.8, 8.1, 8.1], "r²SCAN+rVV10": {"moments_and_shares": "within VASP's atomic spheres", "nearest_atoms_of_the_replaced_atom_Å": {"Se": [2.46, 2.47, 2.47, 2.47]}, "by_charge": {"0": {"nearest_atoms_Å": {"Se": [2.44, 2.45, 2.45, 3.07]}, "guest_off_its_site_Å": 0.26, "largest_move_of_a_host_atom_Å": 0.35, "percent_of_the_trapped_carrier_on_the_guest": 1}, "-1": {"no_atom_moved_in_this_functional": true, "nearest_atoms_Å": {"Se": [2.5, 2.5, 2.51, 2.51]}, "guest_off_its_site_Å": 0.01, "largest_move_of_a_host_atom_Å": 0.06, "the_cell's_moment_μB": 0, "highest_filled_orbital": {"eV": -0.06, "percent_on_the_guest": 1}, "lowest_empty_orbital": {"eV": 3.5, "percent_on_the_guest": 0}}}}, "HSE06": {"moments_and_shares": "Hirshfeld's and Voronoi's, in our DFT code", "nearest_atoms_of_the_replaced_atom_Å": {"Se": [2.47, 2.47, 2.47, 2.47]}, "by_charge": {"+1": {"is_settled": false, "nearest_atoms_Å": {"Se": [2.38, 2.39, 2.5, 2.53]}, "guest_off_its_site_Å": 0.57, "largest_move_of_a_host_atom_Å": 0.9, "the_cell's_moment_μB": 0, "highest_filled_orbital": {"eV": -0.19, "percent_on_the_guest": 3}, "lowest_empty_orbital": {"eV": 2.7, "percent_on_the_guest": 1}}, "-1": {"is_settled": false, "no_atom_moved_in_this_functional": true, "nearest_atoms_Å": {"Se": [2.5, 2.51, 2.52, 2.52]}, "guest_off_its_site_Å": 0.01, "largest_move_of_a_host_atom_Å": 0.06, "the_cell's_moment_μB": 0, "highest_filled_orbital": {"eV": -0.08, "percent_on_the_guest": 3}, "lowest_empty_orbital": {"eV": 4.08, "percent_on_the_guest": 1}}}}, "DD-RSH-CAM": {"moments_and_shares": "Hirshfeld's and Voronoi's, in our DFT code", "nearest_atoms_of_the_replaced_atom_Å": {"Se": [2.48, 2.48, 2.48, 2.48]}, "by_charge": {"+1": {"nearest_atoms_Å": {"Se": [2.37, 2.38, 2.5, 2.53]}, "guest_off_its_site_Å": 0.57, "largest_move_of_a_host_atom_Å": 0.91, "the_cell's_moment_μB": 0, "highest_filled_orbital": {"eV": -0.17, "percent_on_the_guest": 4}, "lowest_empty_orbital": {"eV": 3.43, "percent_on_the_guest": 1}}, "-1": {"nearest_atoms_Å": {"Se": [2.49, 2.49, 2.5, 2.5]}, "guest_off_its_site_Å": 0.01, "largest_move_of_a_host_atom_Å": 0.05, "the_cell's_moment_μB": 0, "highest_filled_orbital": {"eV": -0.05, "percent_on_the_guest": 3}, "lowest_empty_orbital": {"eV": 4.9, "percent_on_the_guest": 1}}}}}, "structure": {"host": {"relaxed_in": "r²SCAN+rVV10", "relaxed_by": "our DFT code", "cell": {"a": 4.081, "c": 5.816}, "sites": [["Mg", "1a", 0, 0, 0], ["Zn", "1c", 0.5, 0.5, 0.5], ["Se", "2g", 0, 0.5, 0.2628]], "starting_structure": "an ordered model of a disordered alloy, made by putting other elements into a structure from the Materials Project or the Crystallography Open Database and relaxing it with the learned potential PET-OMat"}, "defect_in_r²SCAN+rVV10": {"supercell_vectors_Å": [[-4.081, -8.161, -5.816], [4.081, -8.161, 5.816], [-8.161, 4.081, 5.816]], "the_16_nearest_atoms_from_the_guest_by_charge_Å": {"0": [["Se", 1.86, 0.02, -1.58], ["Se", -0.27, -2.09, 1.25], ["Se", -0.25, 2.09, 1.24], ["Se", -2.56, 0.0, -1.69], ["Zn", 3.84, 0.01, -0.17], ["Mg", 1.77, -2.04, 2.74], ["Mg", 1.77, 2.06, 2.75], ["Mg", 1.85, -2.03, -3.02], ["Zn", -0.2, -4.08, -0.11], ["Zn", -0.2, 4.08, -0.12], ["Mg", 1.86, 2.04, -3.05], ["Mg", -2.24, 2.07, 2.78], ["Mg", -2.25, -2.04, 2.79], ["Mg", -2.24, -2.14, -3.09], ["Mg", -2.23, 2.14, -3.1], ["Zn", -4.43, 0.0, -0.05]], "-1": [["Se", 0.0, 2.08, 1.39], ["Se", -0.02, -2.07, 1.41], ["Se", -2.08, 0.0, -1.42], ["Se", 2.08, 0.01, -1.42], ["Zn", -0.01, -4.06, 0.04], ["Zn", 4.07, 0.01, -0.05], ["Zn", -4.07, 0.0, -0.06], ["Zn", -0.01, 4.07, 0.03], ["Mg", 2.0, -2.06, 2.89], ["Mg", -2.02, 2.07, 2.88], ["Mg", 2.0, 2.07, 2.89], ["Mg", 2.05, 2.02, -2.9], ["Mg", 2.06, -2.01, -2.9], ["Mg", -2.03, -2.06, 2.9], ["Mg", -2.07, -2.02, -2.9], ["Mg", -2.08, 2.02, -2.9]]}}}, "notes": {"on all the methods": ["Charges from +1 to −1 were calculated, in a supercell of 48 atoms whose images lie 10.8 Å apart. There, at one mean-value k-point, away from Γ, VASP relaxed 35 defect structures with PBEsol, and then, with r²SCAN+rVV10, the best at each charge that the defect held. A relaxation stops, often at its first step in the second functional, once it is predicted to gain under 4 meV more in the first or 8 meV in the second (16 after its first step), and that gain is counted. One that runs out of steps may have up to 50 meV left. The size correction (after Kumagai and Oba) uses a static permittivity of 7.8 to 8.1 by axis. Of the structures in PBEsol, 20 began from random distortions, at charges of +1, 0 and −1. Where PBEsol left other forms near the best there, the lowest few were relaxed in r²SCAN+rVV10 too. Last, three in PBEsol began from the best structure of a nearby charge. That stage found no clearly lower state that is counted.", "Only the nearest neighbours are listed, so longer bonds may be left out.", "Every value leaves out spin–orbit coupling, which in r²SCAN+rVV10 narrows the host's gap by 0.12 eV (5%).", "The host was relaxed with its symmetry kept. On a coarser k-mesh that both codes took, VASP's gap with the supercell's PAW files differs from our DFT code's in HSE06 by −0.015 eV (−0.5%), and in DD-RSH-CAM by −0.023 eV (−0.6%).", "DD-RSH-CAM's share of exact exchange comes from the electronic permittivity in r²SCAN, and wasn't made self-consistent. Fitted to the screening in the random-phase approximation on r²SCAN's bands, its inverse range is 1.19 Å⁻¹.", "The search can still miss a lower structure. In 91 settled defects of a random sample, twelve further random starting structures at each charge that they held lowered the least energy at some Fermi level by over 0.1 eV in 11, in r²SCAN's first supercell. The median of those falls was 0.4 eV (17% of the gap), and the largest 1.9 eV. Counting unstable charges too, 27 of 424 states fell by over 0.1 eV. This record's values include no such further random structures.", "To scale any error here, 0.1 eV is 3.4% of this crystal's gap in HSE06. The tests and other runs of ours that the methods' notes cite mostly used earlier builds of the programs."], "on r²SCAN+rVV10": ["Aligned by the mean electrostatic potential, HSE06's valence-band top lies 0.35 eV below r²SCAN+rVV10's, and its conduction-band bottom 0.18 eV above r²SCAN+rVV10's, whose gap is 2.42 eV with the supercell's settings. Unless it is said below, a deep level stays put while those edges move, so its depth changes by that edge's shift.", "With r²SCAN+rVV10, VASP also relaxed the states that are stable or nearly so in a larger supercell, of 96 atoms whose images lie 14.2 Å apart, and corrected them likewise. That changed their energies by +0.08 eV at +1, +0.04 eV at 0 with the hole trapped and 0.00 eV at −1. The results include those changes, while the structures and the relaxation that follows a capture are the first cell's. Any other charge takes the change of the nearest one that was repeated without a trapped carrier. Counting from the valence-band top, the first cell alone gave (0/−1) at 0.57 eV.", "At the level (0/−1) the hole is localised on a single Se (one with 1 Li, 2 Mg and 1 Zn neighbours). Its energy is taken from the orbital that it empties, in the distorted cell with that orbital filled, since r²SCAN would spread it out, and moves with the valence-band top from r²SCAN to HSE06. It isn't known whether the defect can turn positive, since no starting structure put a second hole into the first one's distortion.", "At a charge of −1, it has 4 Se at 2.51 Å, where Zn had 4 Se at 2.46 Å. At a charge of 0 the defect has the localised hole. 64% of its orbital is on one Se, with 6% on another Se nearby. The first Se's bond to Zn, of 2.41 Å, lengthens by 0.08 Å, its 2 bonds to Mg, of 2.50 Å, lengthen by 0.09 Å, and its bond to Li, of 2.51 Å, lengthens by 0.55 Å. The Se moves 0.36 Å relative to those neighbours.", "At a charge of +1 it or the atoms near it can rearrange, but the best such structure that was found misses being stable by 0.06 eV where it comes nearest: it has 4 Se at 2.40 to 2.54 Å, where Zn had 4 Se at 2.46 Å, and lies 0.6 Å off the site, and 2 Se atoms have moved 0.8 to 0.9 Å off their sites, and two Se have formed a bond of 2.42 Å.", "These energies put the crystal 29 meV per atom above its competing phases of other formulas, which is within the functional's error, so it is taken as level with them, which narrows the chemical potentials' range or fixes them.", "At a charge of 0 the defect can capture an electron from the conduction-band bottom, which frees 2.41 eV. The atoms then move, by 3.6 amu^½ Å in mass-weighted distance, and give 0.57 eV to phonons, so the emission peaks at 1.84 eV. Of that relaxation, 0.11 eV is the correction for the cell's size, mostly for the ions' polarisation beyond it. The motion and its forces are only those within the cell. By the forces that set off that motion, the phonons' mean energy is 27 meV, and so the Huang–Rhys factor is 21. That makes the band 0.29 eV wide at half its height in the cold, and 0.42 eV at 300 K. The two states' parabolas cross 1.5 eV up, which is the classical barrier to capture without light. Any error in HSE06's gap passes into these energies. Stiff modes rule the phonons' mean energy, so the Huang–Rhys factor is a lower bound. In our tests of an earlier version of this method in GaN, emission peaks were 0.15 to 0.9 eV too low, or 4 to 26% of its gap.", "With the Fermi level less than 1.31 eV below the conduction-band bottom its energy is below zero, so it would form until it had pushed the Fermi level back.", "HSE06 often makes so wide a gap too narrow, by a few tenths of an eV or, in the widest, by over 2 eV, so levels may lie further from one edge or both than is given, and one just inside the true gap may be missed. The edges' error also passes into the formation energies of charged states, and of those with a shallow or localised carrier.", "The chemical potentials rest on energies at 0 K in r²SCAN+rVV10, by our DFT code, of the elements, the host and any competing phases, each relaxed within its symmetry and searched for lower magnetic states in small cells. Those phases were picked from lists of known and predicted crystals by earlier calculations and learned potentials' estimates, so one may have been missed. Unmeasured cells that seem to be only the host with a little of the guest weren't counted."], "on HSE06": ["Our DFT code then relaxed the perfect cell and four of the defect's structures in HSE06, on the same lattice but without dispersion forces. The perfect cell's atoms moved by up to 0.01 Å, which gained 0.00 eV, and the defect's structures were given the same moves beforehand. The valence-band top and the gap of 2.94 eV are HSE06's by our DFT code for the crystal's own cell, whose atoms were relaxed likewise, but on a k-mesh and with its symmetry kept. That hardly changed the gap.", "At each structure's end our DFT code searched for a lower electronic state, with the net spin free. The atoms were held in that search, so it can miss a state that is lower only once they have moved. For the states that count it found none more than 0.03 eV lower.", "With r²SCAN+rVV10, VASP also relaxed the states that are stable or nearly so in a larger supercell, of 96 atoms whose images lie 14.2 Å apart, and corrected them likewise. That changed their energies by +0.08 eV at +1, +0.04 eV at 0 and 0.00 eV at −1. HSE06 wasn't run in that cell, and its energies at those charges are given the same changes. Any other charge takes the change of the nearest one that was repeated without a trapped carrier. Where its own hole is spread and not trapped, that state takes the change of the one without it.", "As the Fermi level rises through the gap, the defect's charge seems to go from +1 to −1. (+1/−1) isn't settled: at a charge of 0, the study in r²SCAN, with self-interaction taken out, traps its hole, and the hybrid binds it less than that study does, and by under 0.6 eV if at all, starting from a structure from that study. Whatever that state's energy, the charges +1 and −1 cross 0.37 eV above the valence-band top and 2.57 eV below the conduction-band bottom, so the acceptor level is at least that deep. The charge of +1 may not be stable at all, since the state at a charge of 0 may lie lower.", "Counting from the valence-band top, the study from r²SCAN+rVV10's energies, in the same gap, has (0/−1) at 0.53 eV. That study's energy at a charge of 0 isn't plain r²SCAN's, whose self-interaction tends to spread a carrier. The trapped hole's energy is taken from its orbital, as calculated in the same structure without that carrier.", "At a charge of −1, it has 4 Se at 2.51 Å, where Zn had 4 Se at 2.47 Å. At a charge of +1, it has 4 Se at 2.38 to 2.53 Å, where Zn had 4 Se at 2.47 Å, and lies 0.6 Å off the site, and 2 Se atoms have moved 0.9 Å off their sites, and two Se have formed a bond of 2.38 Å.", "The defect's own relaxation in HSE06 gained 0.01 eV at +1 and 0.00 eV at −1. With self-interaction taken out, the study in r²SCAN traps a hole 0.53 eV from the valence-band top, at a charge of 0. Methods can differ by half an eV or more on such a carrier, even on one structure.", "These further numbers aren't settled. A state at a charge of 0 isn't counted, since a carrier is bound less than in r²SCAN with its self-interaction taken out. If it is counted, then by HSE06's own states, at +1, 0 and −1, the metastable (0/−1) lies 0.14 eV above the valence-band top. At a charge of 0 another structure lies 0.11 eV lower, but there a carrier has a wide orbital, which in so small a cell gains too much by exchange with itself.", "No starting structure put a second hole into the first one's distortion, so a state with two may lie lower than any here, which would deepen its level or add one.", "HSE06 often makes so wide a gap too narrow, by a few tenths of an eV or, in the widest, by over 2 eV, so levels may lie further from one edge or both than is given, and one just inside the true gap may be missed.", "This Li has no valence electron left to give once the defect's charge is −1, so at +1 the further holes are on the host's atoms."], "on DD-RSH-CAM": ["Our DFT code then relaxed the perfect cell and four of the defect's structures in DD-RSH-CAM, on the same lattice but without dispersion forces. The perfect cell's atoms moved by up to 0.02 Å, which gained 0.04 eV, and the defect's structures were given the same moves beforehand. The valence-band top and the gap of 3.75 eV are DD-RSH-CAM's by our DFT code for the crystal's own cell, whose atoms were relaxed likewise, but on a k-mesh and with its symmetry kept. That widened the gap by 0.01 eV. DD-RSH-CAM's share of exact exchange falls from 100% at short range to 19% at long range, which is the inverse of the crystal's electronic permittivity, and is half way between at 0.4 Å.", "At each structure's end our DFT code searched for a lower electronic state, with the net spin free. The atoms were held in that search, so it can miss a state that is lower only once they have moved. For the states that count it found none more than 0.03 eV lower.", "With r²SCAN+rVV10, VASP also relaxed the states that are stable or nearly so in a larger supercell, of 96 atoms whose images lie 14.2 Å apart, and corrected them likewise. That changed their energies by +0.08 eV at +1, +0.04 eV at 0 and 0.00 eV at −1. DD-RSH-CAM wasn't run in that cell, and its energies at those charges are given the same changes. Any other charge takes the change of the nearest one that was repeated without a trapped carrier. Where its own hole is spread and not trapped, that state takes the change of the one without it.", "As the Fermi level rises through the gap, the defect's charge goes from +1 to −1. (+1/−1) lies 0.74 eV above the valence-band top and 3.01 eV below the conduction-band bottom. It takes more than one electron at once (negative U), and there the charge 0 lies 0.24 eV higher.", "Counting from the valence-band top, the study from r²SCAN+rVV10's energies, in HSE06's gap of 2.9 eV, has (0/−1) at 0.53 eV. That puts (0/−1) 2.41 eV below HSE06's conduction-band bottom. That study's energy at a charge of 0 isn't plain r²SCAN's, whose self-interaction tends to spread a carrier. The trapped hole's energy is taken from its orbital, as calculated in the same structure without that carrier.", "At a charge of −1, it has 4 Se at 2.49 Å, where Zn had 4 Se at 2.47 Å. At a charge of +1, it has 4 Se at 2.37 to 2.53 Å, where Zn had 4 Se at 2.47 Å, and lies 0.6 Å off the site, and 2 Se atoms have moved 0.9 Å off their sites, and two Se have formed a bond of 2.36 Å.", "The defect's own relaxation in DD-RSH-CAM gained 0.03 eV at +1, 0.02 eV at 0 and 0.01 eV at −1. With self-interaction taken out, the study in r²SCAN traps a hole 0.53 eV from the valence-band top, at a charge of 0. Methods can differ by half an eV or more on such a carrier, even on one structure.", "The following capture's numbers are only for information, and aren't settled, since one of its two states isn't counted as stable. At a charge of 0 the defect can capture an electron from the conduction-band bottom, which frees 3.25 eV. The atoms then move, by 3.9 amu^½ Å in mass-weighted distance, and give 0.66 eV to phonons, so the emission peaks at 2.59 eV. Of that relaxation, 0.10 eV is the correction for the cell's size, mostly for the ions' polarisation beyond it. The motion and its forces are only those within the cell. By the forces that set off that motion, the phonons' mean energy is 26 meV, and so the Huang–Rhys factor is 25. That makes the band 0.31 eV wide at half its height in the cold, and 0.45 eV at 300 K. The two states' parabolas cross 2.6 eV up, which is the classical barrier to capture without light. Any error in DD-RSH-CAM's gap passes into these energies. This capture is at the level (0/−1), 0.50 eV above the valence-band top and 3.25 eV below the conduction-band bottom. That isn't among the levels above, since the state at a charge of 0 misses being stable by 0.24 eV where it comes nearest. In that state, with one unpaired electron and 67% of the atoms' spin on one Se, it has 3 Se at 2.43 Å, where Zn had 4 Se at 2.47 Å (of which 1 Se is now 3.08 Å away), and lies 0.3 Å off the site.", "No starting structure put a second hole into the first one's distortion, so a state with two may lie lower than any here, which would deepen its level or add one.", "This Li has no valence electron left to give once the defect's charge is −1, so at +1 the further holes are on the host's atoms."]}, "run_times": ["HSE06 single point, with a search for lower states, in our DFT code (48 atoms): 144 s on 8 vCPUs (AMD EPYC).", "HSE06 relaxation, with a search for lower states, in our DFT code, 5 runs (48 atoms): 94 to 1,165 s each on 8 vCPUs (AMD EPYC, Intel Xeon).", "HSE06 band edges of the host in our DFT code (4 atoms): 5 s on 16 vCPUs (AMD EPYC).", "HSE06 relaxation of the host's own cell in our DFT code (4 atoms): 27 s on 8 vCPUs (Intel Xeon).", "HSE06 band edges of the host in our DFT code (4 atoms): 19 s on 8 vCPUs (Intel Xeon).", "DD-RSH-CAM single point, with a search for lower states, in our DFT code, 2 runs (48 atoms): 110 to 187 s each on 8 vCPUs (AMD EPYC).", "DD-RSH-CAM relaxation, with a search for lower states, in our DFT code, 5 runs (48 atoms): 138 to 470 s each on 8 vCPUs (AMD EPYC).", "DD-RSH-CAM band edges of the host in our DFT code (4 atoms): 6 s on 16 vCPUs (AMD EPYC).", "DD-RSH-CAM relaxation of the host's own cell in our DFT code (4 atoms): 16 s on 8 vCPUs (Intel Xeon).", "DD-RSH-CAM band edges of the host in our DFT code (4 atoms): 14 s on 8 vCPUs (Intel Xeon).", "HSE06 single point of a reference in our DFT code, 2 runs (1 to 2 atoms): 7 to 15 s each on 8 vCPUs (AMD EPYC).", "r²SCAN+rVV10 single point, with a search for lower states, in our DFT code, 3 runs (48 atoms): 41 to 62 s each on 8 vCPUs (AMD EPYC).", "r²SCAN+rVV10 single point of a reference in our DFT code, 2 runs (1 to 2 atoms): 4 to 7 s each on 8 vCPUs (AMD EPYC, Intel Xeon)."]}